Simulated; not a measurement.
{"formula": "Cs2CdSnTe4", "space_group": "I-42m", "property": "relaxed structure and formation energy", "method": {"name": "r²SCAN+rVV10", "program": "dft", "known_error": "On compounds with a large volume per atom in our tests, it missed measured formation enthalpies by 0.06 eV per atom and volumes by 1.7% on average. Its competing phases and elements may have used any of our builds. Put on one zero, their energies agreed within 0.13 meV per atom in nine of ten, but about one magnetic run in fifty ended in another state."}, "notes": ["A learned potential took the relaxation's first steps, and DFT finished it. No distortion of lower symmetry was looked for, except any that an order of spins or orbitals brings, so the crystal may be unstable against one.", "The values with spin–orbit coupling rest on a further run, with no atom moved. All the others leave it out.", "The hull is built from a list of measured and predicted phases of these elements, in the same method. Most of those were relaxed by a learned potential and then loosely by DFT, which in a few left the potential's cell as it was.", "The formation energy is relative to bcc Cs, hcp Cd, grey Sn and trigonal Te.", "Our list of phases has no other structure of this formula, so none was compared.", "Without spin–orbit coupling, a narrow gap in r²SCAN+rVV10 of a compound of Sb, Te, Hg or Tl can be too wide as well as too narrow.", "With spin–orbit coupling a gap in r²SCAN+rVV10 is usually too narrow, so it needn't be nearer the real one than the gap without."], "values": {"formation_energy_eV_per_atom": -0.824, "energy_above_hull_meV_per_atom": 0, "cohesive_energy_eV_per_atom": 2.87, "band_gap_eV": 1.16, "gap_is_direct": false, "least_direct_gap_eV": 1.6, "density_g_per_cm3": 5.39, "volume_Å3_per_atom": 38.81, "magnetic_order": "none", "formation_energy_with_spin_orbit_eV_per_atom": -0.821, "band_gap_with_spin_orbit_eV": 0.91, "least_direct_gap_with_spin_orbit_eV": 1.56, "dimensions_of_bonding": 3, "is_polar": false, "nearest_neighbours_Å": {"Sn–Te": 2.78, "Cd–Te": 2.89, "Cs–Cs": 3.75}, "neighbours": {"Cs": "2 Cs at 3.75 Å and 8 Te (4 at 3.84 and 4 at 3.92 Å)", "Cd": "4 Te at 2.89 Å [CdTe₄ tetrahedron, angles 95 to 117°]", "Sn": "4 Te at 2.78 Å [SnTe₄ tetrahedron, angles 100 to 115°]", "Te": "1 Sn at 2.78 Å, 1 Cd at 2.89 Å (Sn–Te–Cd 83°) and 4 Cs (2 at 3.84 and 2 at 3.92 Å)"}, "shortest_distances_of_other_pairs_Å": {"Cd–Sn": 3.75}, "lowest_mixture_of_other_formulas": [{"formula": "Cs2SnTe4", "space_group": "Pnma", "share_of_atoms": 0.408, "formation_energy_eV_per_atom": -0.778, "structure_is_from": "the Materials Project"}, {"formula": "Cs2Cd3Te4", "space_group": "Ibam", "share_of_atoms": 0.375, "formation_energy_eV_per_atom": -0.872, "structure_is_from": "the Materials Project"}, {"formula": "Cs3SnTe3", "space_group": "C2/c", "share_of_atoms": 0.117, "formation_energy_eV_per_atom": -1.072, "structure_is_from": "the Materials Project"}, {"formula": "SnTe", "space_group": "Fm-3m", "share_of_atoms": 0.1, "formation_energy_eV_per_atom": -0.283, "structure_is_from": "the Materials Project"}], "energy_above_that_mixture_meV_per_atom": -26}, "structure": {"cell": {"a": 9.097, "c": 7.504}, "sites": [["Cs", "4c", 0, 0.5, 0], ["Cd", "2a", 0, 0, 0], ["Sn", "2b", 0, 0, 0.5], ["Te", "8i", 0.165, 0.165, 0.2607]], "relaxed_in": "r²SCAN+rVV10", "before_relaxation": {"source": "a calculated one, made by putting other elements into a structure from the Materials Project or the Crystallography Open Database and relaxing it with the learned potential PET-OMat", "space_group": "I-42m", "cell": {"a": 9.359, "c": 7.675}, "sites": [["Cs", "4c", 0, 0.5, 0], ["Cd", "2a", 0, 0, 0], ["Sn", "2b", 0, 0, 0.5], ["Te", "8i", 0.1611, 0.1611, 0.261]]}}, "notes_on_the_results": {"notes": ["Through its 4 Te, Cd shares edges with 2 Sn. Through its 4 Te, Sn shares edges with 2 Cd. That count leaves out Cs.", "The relaxed crystal is itself among the listed phases, one from Alexandria.", "No moments survive from a start with parallel spins.", "The band gap is indirect, from Γ to the zone-boundary point k = (1, 0, 0). The least direct gap lies at the zone-boundary point k = (1, 0, 0). Here k is in the reciprocal axes of the conventional cell."]}, "run_times": {"relaxation_and_ground_state": ["r²SCAN+rVV10 single point, 2 runs (8 atoms, 3×3×3 k-mesh): 8 s and 15 s (spin-polarised) on 4 vCPUs (Intel Xeon 6975P-C).", "r²SCAN+rVV10 relaxation (8 atoms, 3×3×3 k-mesh, 6 steps): 8 s on 4 vCPUs (AMD EPYC 9R45).", "r²SCAN+rVV10 relaxation (8 atoms, 5×5×5 k-mesh, 5 steps): 10 s on 16 vCPUs (AMD EPYC).", "r²SCAN+rVV10 single point with band energies, 2 runs (8 atoms, 3×3×3 k-mesh): 14 s (bands at 6 k-points) and 16 s (bands at 37 k-points) on 4 vCPUs.", "r²SCAN+rVV10+SOC single point with band energies, 2 runs (8 atoms, 3×3×3 k-mesh): 16 s (bands at 9 k-points) and 35 s (with a search for the band edges over many further k-points) on 16 vCPUs.", "Together these used 20 vCPU-minutes."]}}